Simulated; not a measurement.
{"formula": "Ba2HoNbO6", "space_group": "Fm-3m", "property": "electric field gradients and quadrupole couplings", "method": {"name": "r²SCAN", "program": "our DFT code", "known_error": "In our tests on 74 crystals, 83 quadrupole couplings of various elements lay typically 10% from the measured ones, and within 25% four times in five, though small ones can be far off."}, "notes": ["The gradients are for atoms at rest. Vzz is the tensor's principal value of largest size. A coupling is the size of eQVzz/h, for the isotope's tabulated quadrupole moment Q (Stone, IAEA, INDC(NDS)-0833, 2021).", "Any hyperfine field from the 4f moments of Ho is left out.", "The remaining notes are on the crystal's structure and ground state.", "Ho is calculated as trivalent, with its 4f electrons held in the core, so their moment and levels are left out. Its PAW file is pslibrary's, regenerated with an added f projector that was set by agreement with VASP.", "The gap in r²SCAN is usually too narrow, but the 4f levels that are left out, above all Pr's and Tb's, can really lie inside a wide gap, and make the real one narrower still."], "values": {"sites": {"Ba": {"Vzz_1e21_V_per_m2": 0.0}, "Ho": {"Vzz_1e21_V_per_m2": 0.0}, "Nb": {"Vzz_1e21_V_per_m2": 0.0}, "O": {"Vzz_1e21_V_per_m2": -1.16, "asymmetry": 0.0, "Vzz_axis": "along ⟨100⟩ (along its bonds to Ho and Nb)", "isotope": "17O", "quadrupole_coupling_size_MHz": 0.721, "highest_NQR_line_MHz": 0.216}}}, "structure": {"cell": {"a": 8.438}, "sites": [["Ba", "8c", 0.25, 0.25, 0.25], ["Ho", "4a", 0, 0, 0], ["Nb", "4b", 0.5, 0.5, 0.5], ["O", "24e", 0.2634, 0, 0]], "relaxed_in": "r²SCAN", "starting_structure": "a calculated one from the Materials Project"}, "ground_state": {"method": "r²SCAN", "program": "our DFT code", "energy_above_hull_meV_per_atom": 0, "magnetic_order_without_4f_moments": "none"}, "notes_on_the_results": {"notes": ["By Löwdin's projections, O's p orbital along the axis of Vzz holds 1.66 electrons, and the two across it 1.66 each on average. These counts move charge from anions to cations, so they compare only between sites with like neighbours, and to about 0.03 electron. So small an imbalance says little about the gradient."]}, "run_times": {"this_property": ["Our DFT code, r²SCAN single point with electric field gradients (10 atoms, 7×7×7 k-mesh): 6 s on 4 vCPUs (Intel Xeon).", "Our DFT code, r²SCAN single point (10 atoms, 7×7×7 k-mesh): 7 s on 4 vCPUs (Intel Xeon).", "Together these used 52 vCPU-seconds."]}}